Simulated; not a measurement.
{"material": "amorphous Al₀.₉Ga₀.₁O₁.₅ on InAlAs₂", "family": "amorphous insulators on silicon, germanium and other cubic channels", "design": {"channel": "InAlAs2", "host": "Al", "guest": "Ga", "share": 0.1, "nitrogen": 0}, "what": "one periodic stack of amorphous Al₀.₉Ga₀.₁O₁.₅ and InAlAs₂(001), with two interfaces", "formula": "Al85Ga7In24As40O114", "method": "A stack is periodic, with two abrupt interfaces on InAlAs₂(001), and has no native oxide, interlayer, hydrogen or fixed charge. Both of the channel's faces end in Al and In. The insulator has just enough extra anions to take the electrons of the faces' cut bonds. The channel is an unstrained, ordered cell of eight atoms, and not a random alloy. The insulator was melted and quenched between the faces by the learned potential PET-MAD, with every mass set to 25 u, under restraints that keep the channel whole, its back bonds free of anions, the anions apart and the film unpolarised. Then r²SCAN relaxed it for up to about eight steps at one k-point, with the channel's inner planes held, and lined up the two sides by the potentials at their atoms. The insulator's edges are medians over 6 cells of the glass alone, which PET-MAD quenched and r²SCAN relaxed. They are from PBE0 with 1/ε∞ of exact exchange, in one snapshot of PET-MAD's zero-point and 300 K vibrations. The channel's edges are HSE06's at r²SCAN's lattice, with the valence edge raised as spin–orbit coupling raises r²SCAN's. The code is our DFT code, but for the channel's lattice and spin–orbit shift and the glass's ε∞, which are VASP's.", "check_against_measurements": {"summary": "This method failed its check, against internal photoemission from one group on 12 channels and photoemission from seven groups on silicon. Between channels, a change in the insulator's conduction edge over the channel's valence edge was 0.68 eV off (root mean square), where 0.5 was allowed and predicting no change gives 0.70. A change of insulator was 0.69 eV off for electrons, against 0.64, and 0.87 for holes, against 0.92. Without silica, both were about twice as far off as predicting no change. Against internal photoemission, the conduction edges of insulators other than silica lay 0.5 eV too low on silicon, on average, and 0.5 eV too high on germanium. Barriers for holes were 0.7 eV too high on average, and Al₂O₃'s and HfO₂'s on silicon 0.9 to 2.3 eV too high. Nine of the alloy channels weren't compared, SiGe among them. The channel's gap, which the barrier for electrons subtracts, is unchecked, as are the density, the permittivity and the bonds.", "properties": {}}, "caveats": ["The potential feels no long-range field, and it sets where the ions near the interface end up, and so the interface's dipole. Melting eight pairs again in r²SCAN moved their mean barriers by up to 0.7 eV, and the standard errors leave that out.", "A stack has a gap if r²SCAN gives it over 0.3 eV at its one k-point. The others are averaged in, and the mean is unsound if they are the majority.", "By our own rule, a cell is partly crystallised if its cations' strongest Bragg peak is over half a perfect crystal's. Glassy ones have 0.15 to 0.4 of it, and some lie between.", "The hybrid's gaps of these glasses can miss those of real films by about 2 eV either way. Silica's is 9.9 eV against a measured 8.9 (Afanas'ev and Stesmans, 2000)."], "against_photoemission": "This very pair wasn't compared. In the check's Al₂O₃ on InAlAs₂, the insulator's conduction edge over the channel's valence edge is 0.50 eV below one group's measured value, and the barrier for holes is 1.56 eV above what follows from that group's gap of the insulator. This design may miss by another amount.", "this_stack": {"electron_barrier_ev": 1.306, "hole_barrier_ev": 4.131, "r2scan_gap_at_one_k_point_ev": 1.709}, "mean_of_all_stacks": {"electron_barrier_ev": 1.444, "hole_barrier_ev": 3.992, "percent_with_a_gap": 100.0}, "partly_crystallised": false, "strongest_bragg_peak_of_the_cations": 0.179, "mean_atom_of_the_channel_faces": {"bonds_to_insulator_anions": 2.125, "bonds_to_insulator_cations": 0.312, "bonds_along_the_face": 0.0, "share_with_under_four_bonds": 0.062}, "largest_force_left_ev_angstrom": 0.078, "quench_ps": 13.8, "structure_from_learned_potential": {"lattice_angstrom": [[11.771, 0.0, 0.0], [0.0, 11.771, 0.0], [0.0, 0.0, 32.666]], "sites_fractional": [["Al", 0.0302, 0.0006, 0.4522], ["In", 0.2512, 0.2017, 0.452], ["Al", 0.0199, 0.5564, 0.4521], ["In", 0.2408, 0.7475, 0.4376], ["Al", 0.5013, 0.0399, 0.4609], ["In", 0.7291, 0.2208, 0.4459], ["Al", 0.5344, 0.5793, 0.4826], ["In", 0.735, 0.7447, 0.4441], ["As", 0.1201, 0.3795, 0.4162], ["As", 0.3972, 0.1243, 0.3993], ["As", 0.1137, 0.8831, 0.3978], ["As", 0.4038, 0.6139, 0.4139], ["As", 0.6019, 0.3711, 0.41], ["As", 0.8946, 0.1169, 0.4085], ["As", 0.5977, 0.882, 0.4075], ["As", 0.8877, 0.6344, 0.4007], ["Al", 0.003, 0.2551, 0.3643], ["In", 0.2559, 0.0043, 0.357], ["Al", 0.0004, 0.754, 0.3567], ["In", 0.2566, 0.4943, 0.3658], ["Al", 0.5072, 0.2572, 0.3587], ["In", 0.7484, 0.9962, 0.3624], ["Al", 0.4986, 0.7465, 0.3626], ["In", 0.7429, 0.4898, 0.3627], ["As", 0.1142, 0.125, 0.3153], ["As", 0.3858, 0.375, 0.3153], ["As", 0.1142, 0.625, 0.3153], ["As", 0.3858, 0.875, 0.3153], ["As", 0.6142, 0.125, 0.3153], ["As", 0.8858, 0.375, 0.3153], ["As", 0.6142, 0.625, 0.3153], ["As", 0.8858, 0.875, 0.3153], ["Al", 0.0, 0.0, 0.2703], ["In", 0.25, 0.25, 0.2703], ["Al", 0.0, 0.5, 0.2703], ["In", 0.25, 0.75, 0.2703], ["Al", 0.5, 0.0, 0.2703], ["In", 0.75, 0.25, 0.2703], ["Al", 0.5, 0.5, 0.2703], ["In", 0.75, 0.75, 0.2703], ["As", 0.1142, 0.375, 0.2252], ["As", 0.3858, 0.125, 0.2252], ["As", 0.1142, 0.875, 0.2252], ["As", 0.3858, 0.625, 0.2252], ["As", 0.6142, 0.375, 0.2252], ["As", 0.8858, 0.125, 0.2252], ["As", 0.6142, 0.875, 0.2252], ["As", 0.8858, 0.625, 0.2252], ["Al", 0.0, 0.25, 0.1802], ["In", 0.25, 0.0, 0.1802], ["Al", 0.0, 0.75, 0.1802], ["In", 0.25, 0.5, 0.1802], ["Al", 0.5, 0.25, 0.1802], ["In", 0.75, 0.0, 0.1802], ["Al", 0.5, 0.75, 0.1802], ["In", 0.75, 0.5, 0.1802], ["As", 0.1142, 0.125, 0.1351], ["As", 0.3858, 0.375, 0.1351], ["As", 0.1142, 0.625, 0.1351], ["As", 0.3858, 0.875, 0.1351], ["As", 0.6142, 0.125, 0.1351], ["As", 0.8858, 0.375, 0.1351], ["As", 0.6142, 0.625, 0.1351], ["As", 0.8858, 0.875, 0.1351], ["Al", 0.0058, 0.9946, 0.0889], ["In", 0.249, 0.2486, 0.0915], ["Al", 0.9965, 0.5062, 0.0889], ["In", 0.2389, 0.7592, 0.0902], ["Al", 0.5024, 0.9995, 0.0924], ["In", 0.7508, 0.2538, 0.0898], ["Al", 0.5073, 0.5013, 0.0909], ["In", 0.7604, 0.7395, 0.0872], ["As", 0.1094, 0.3725, 0.0477], ["As", 0.3982, 0.133, 0.0496], ["As", 0.1058, 0.8672, 0.0375], ["As", 0.3946, 0.6417, 0.0516], ["As", 0.6315, 0.3927, 0.0443], ["As", 0.9054, 0.1376, 0.0473], ["As", 0.6135, 0.8737, 0.0467], ["As", 0.9073, 0.6346, 0.0377], ["Al", 0.9995, 0.2673, 0.9927], ["In", 0.2716, 0.9891, 0.0117], ["Al", 0.0203, 0.7394, 0.9658], ["In", 0.2726, 0.4898, 0.0199], ["Al", 0.5033, 0.2727, 0.0051], ["In", 0.7518, 0.0175, 0.0159], ["Al", 0.4856, 0.7644, 0.999], ["In", 0.7959, 0.4841, 0.9952], ["O", 0.0047, 0.5982, 0.9413], ["O", 0.0329, 0.9355, 0.7544], ["Al", 0.0489, 0.0523, 0.7183], ["O", 0.403, 0.3745, 0.9889], ["Al", 0.0425, 0.0897, 0.8567], ["Al", 0.8319, 0.0935, 0.5697], ["O", 0.7226, 0.5089, 0.7288], ["O", 0.8076, 0.36, 0.804], ["Al", 0.0819, 0.1033, 0.5324], ["O", 0.9395, 0.4558, 0.7428], ["Al", 0.96, 0.8038, 0.7595], ["O", 0.1142, 0.4008, 0.6196], ["O", 0.5622, 0.6532, 0.88], ["Al", 0.8391, 0.8991, 0.6868], ["O", 0.2531, 0.9047, 0.6196], ["O", 0.6303, 0.1361, 0.6265], ["O", 0.4369, 0.2756, 0.6369], ["Al", 0.6727, 0.9945, 0.6173], ["Al", 0.1474, 0.574, 0.9226], ["Al", 0.8154, 0.4864, 0.7715], ["Al", 0.0304, 0.7744, 0.51], ["Al", 0.2217, 0.0291, 0.6454], ["O", 0.0826, 0.0214, 0.6648], ["O", 0.2976, 0.0563, 0.9508], ["O", 0.2176, 0.8126, 0.7805], ["Al", 0.402, 0.9217, 0.8395], ["Al", 0.1001, 0.3799, 0.5673], ["O", 0.3466, 0.0634, 0.6737], ["Al", 0.4977, 0.7614, 0.7339], ["O", 0.2038, 0.619, 0.6151], ["O", 0.1613, 0.7321, 0.9392], ["O", 0.1426, 0.7762, 0.5485], ["O", 0.785, 0.9797, 0.8775], ["O", 0.5755, 0.1914, 0.9707], ["Al", 0.0393, 0.562, 0.7244], ["Al", 0.4893, 0.6194, 0.5703], ["Ga", 0.6497, 0.674, 0.9272], ["Al", 0.2588, 0.7135, 0.8222], ["Al", 0.9409, 0.5529, 0.5474], ["O", 0.3884, 0.1142, 0.4883], ["O", 0.648, 0.0753, 0.4761], ["Al", 0.8701, 0.287, 0.5361], ["Al", 0.0783, 0.5396, 0.6271], ["Al", 0.4877, 0.416, 0.6513], ["O", 0.2321, 0.1625, 0.6204], ["O", 0.771, 0.675, 0.6618], ["Al", 0.347, 0.4072, 0.9415], ["O", 0.6541, 0.1705, 0.8838], ["O", 0.3843, 0.6649, 0.7489], ["Al", 0.5602, 0.1445, 0.8352], ["Al", 0.2848, 0.4175, 0.712], ["O", 0.7172, 0.9011, 0.6571], ["Al", 0.3227, 0.2112, 0.6601], ["Al", 0.9132, 0.6821, 0.6455], ["O", 0.7683, 0.5732, 0.9357], ["O", 0.943, 0.8351, 0.6504], ["Al", 0.7775, 0.4849, 0.4942], ["O", 0.2607, 0.3145, 0.8331], ["O", 0.5268, 0.7051, 0.5116], ["O", 0.9149, 0.7083, 0.5346], ["O", 0.9544, 0.3937, 0.5544], ["O", 0.4151, 0.1776, 0.8526], ["O", 0.4797, 0.5636, 0.8193], ["Al", 0.711, 0.2551, 0.7858], ["O", 0.7147, 0.128, 0.8128], ["Al", 0.5605, 0.7014, 0.8208], ["Al", 0.5092, 0.1878, 0.6002], ["O", 0.2717, 0.2778, 0.7014], ["O", 0.6045, 0.7167, 0.7671], ["O", 0.0027, 0.9101, 0.4924], ["Al", 0.0414, 0.3459, 0.751], ["O", 0.2479, 0.5629, 0.8069], ["O", 0.1436, 0.4948, 0.8786], ["Al", 0.4692, 0.2853, 0.7511], ["O", 0.5489, 0.9024, 0.6166], ["O", 0.9563, 0.6014, 0.6021], ["O", 0.7104, 0.0053, 0.5609], ["O", 0.1713, 0.136, 0.8806], ["Al", 0.6583, 0.9566, 0.5127], ["Al", 0.401, 0.7827, 0.5157], ["O", 0.68, 0.5753, 0.4683], ["O", 0.5832, 0.2958, 0.5756], ["O", 0.3478, 0.3158, 0.556], ["O", 0.9241, 0.516, 0.489], ["O", 0.3999, 0.8811, 0.7309], ["Al", 0.4389, 0.5755, 0.8723], ["O", 0.1122, 0.5288, 0.5472], ["O", 0.4154, 0.1013, 0.5747], ["O", 0.2482, 0.5101, 0.9548], ["O", 0.508, 0.9438, 0.5076], ["O", 0.3728, 0.4099, 0.7577], ["O", 0.4196, 0.4374, 0.8932], ["O", 0.1453, 0.4503, 0.7303], ["O", 0.1364, 0.2404, 0.5497], ["Al", 0.1711, 0.44, 0.8312], ["Al", 0.0034, 0.8169, 0.8577], ["O", 0.2529, 0.7223, 0.6867], ["Al", 0.9236, 0.3454, 0.8405], ["Al", 0.6307, 0.1076, 0.9333], ["Ga", 0.7135, 0.6729, 0.7186], ["O", 0.7947, 0.2363, 0.5784], ["Al", 0.3835, 0.0178, 0.5302], ["O", 0.8014, 0.2728, 0.6629], ["Al", 0.2758, 0.1917, 0.5687], ["Al", 0.8145, 0.7231, 0.8298], ["O", 0.6331, 0.6978, 0.585], ["O", 0.3616, 0.4988, 0.6743], ["O", 0.093, 0.6758, 0.4726], ["O", 0.3949, 0.8685, 0.9783], ["Al", 0.8938, 0.5691, 0.9045], ["Ga", 0.6412, 0.9061, 0.8745], ["O", 0.701, 0.8213, 0.9201], ["Al", 0.4735, 0.3902, 0.5606], ["O", 0.7517, 0.253, 0.7352], ["O", 0.8909, 0.3501, 0.9765], ["Al", 0.3575, 0.0345, 0.7268], ["O", 0.9029, 0.7034, 0.8752], ["O", 0.9206, 0.1905, 0.8563], ["O", 0.207, 0.0334, 0.7354], ["O", 0.512, 0.4947, 0.5254], ["O", 0.2997, 0.0046, 0.8148], ["Al", 0.4044, 0.9598, 0.9353], ["O", 0.8315, 0.7998, 0.7284], ["O", 0.4253, 0.705, 0.6208], ["O", 0.6412, 0.4029, 0.6442], ["O", 0.3165, 0.8466, 0.4799], ["O", 0.5353, 0.3501, 0.7079], ["Al", 0.3654, 0.3071, 0.8715], ["O", 0.0152, 0.5953, 0.6734], ["O", 0.8867, 0.039, 0.7026], ["O", 0.68, 0.7888, 0.8371], ["O", 0.5495, 0.6679, 0.9683], ["O", 0.3437, 0.8935, 0.8913], ["Al", 0.819, 0.9148, 0.9271], ["Al", 0.209, 0.1658, 0.9319], ["Al", 0.2463, 0.7801, 0.8989], ["O", 0.0502, 0.3656, 0.8072], ["O", 0.0012, 0.2116, 0.7272], ["O", 0.5638, 0.2716, 0.796], ["O", 0.7772, 0.5456, 0.544], ["Al", 0.7036, 0.2802, 0.618], ["O", 0.5426, 0.9909, 0.9205], ["Al", 0.381, 0.5429, 0.7803], ["Ga", 0.637, 0.7625, 0.6387], ["Al", 0.2826, 0.7734, 0.7338], ["O", 0.3478, 0.6574, 0.5458], ["O", 0.8009, 0.606, 0.7999], ["Al", 0.9885, 0.9649, 0.6252], ["O", 0.5376, 0.987, 0.8396], ["O", 0.2306, 0.0473, 0.5428], ["O", 0.0383, 0.6825, 0.7523], ["O", 0.9229, 0.8148, 0.8115], ["O", 0.9296, 0.1414, 0.5318], ["Ga", 0.6925, 0.3709, 0.6972], ["O", 0.1507, 0.7762, 0.8557], ["Al", 0.317, 0.6343, 0.6506], ["O", 0.7819, 0.333, 0.4959], ["O", 0.9278, 0.8445, 0.9515], ["Ga", 0.7488, 0.7024, 0.5428], ["O", 0.5768, 0.7251, 0.6904], ["O", 0.357, 0.8794, 0.556], ["Ga", 0.4044, 0.8578, 0.6103], ["Al", 0.2064, 0.6399, 0.5608], ["O", 0.8594, 0.0333, 0.6167], ["O", 0.1107, 0.1073, 0.477], ["O", 0.7278, 0.8232, 0.5053], ["O", 0.7582, 0.0373, 0.9526], ["Al", 0.1964, 0.909, 0.5672], ["Al", 0.2554, 0.1455, 0.833], ["Al", 0.1701, 0.9663, 0.7826], ["O", 0.4279, 0.1431, 0.7511], ["O", 0.0989, 0.1973, 0.964], ["Al", 0.8574, 0.1896, 0.7027], ["O", 0.9055, 0.4473, 0.8762], ["O", 0.4685, 0.4929, 0.6019], ["O", 0.0093, 0.9561, 0.8743], ["O", 0.3157, 0.6584, 0.8796], ["O", 0.4172, 0.7801, 0.8223], ["Al", 0.7843, 0.1203, 0.8599], ["O", 0.0624, 0.9835, 0.5786], ["O", 0.1162, 0.0959, 0.8091], ["O", 0.3024, 0.2797, 0.9199]]}, "structure_after_r2scan": {"lattice_angstrom": [[11.771, 0.0, 0.0], [0.0, 11.771, 0.0], [0.0, 0.0, 32.666]], "sites_fractional": [["Al", 0.0199, 0.995, 0.4508], ["In", 0.2384, 0.2005, 0.4511], ["Al", 0.007, 0.5508, 0.4512], ["In", 0.2279, 0.7428, 0.4369], ["Al", 0.4893, 0.0443, 0.4612], ["In", 0.7196, 0.2147, 0.4448], ["Al", 0.5195, 0.5758, 0.4817], ["In", 0.7231, 0.7396, 0.4436], ["As", 0.1116, 0.3765, 0.416], ["As", 0.3905, 0.1264, 0.3996], ["As", 0.1066, 0.8807, 0.3968], ["As", 0.3936, 0.6121, 0.4132], ["As", 0.5962, 0.3686, 0.4096], ["As", 0.8869, 0.1144, 0.4079], ["As", 0.5905, 0.8808, 0.4073], ["As", 0.8783, 0.6331, 0.4003], ["Al", 0.9985, 0.2514, 0.3637], ["In", 0.2532, 0.0012, 0.3574], ["Al", 0.9954, 0.7498, 0.3565], ["In", 0.2507, 0.4907, 0.3653], ["Al", 0.5039, 0.2544, 0.3582], ["In", 0.744, 0.9922, 0.3621], ["Al", 0.4944, 0.7444, 0.3623], ["In", 0.7385, 0.4859, 0.3624], ["As", 0.1142, 0.125, 0.3153], ["As", 0.3858, 0.375, 0.3153], ["As", 0.1142, 0.625, 0.3153], ["As", 0.3858, 0.875, 0.3153], ["As", 0.6142, 0.125, 0.3153], ["As", 0.8858, 0.375, 0.3153], ["As", 0.6142, 0.625, 0.3153], ["As", 0.8858, 0.875, 0.3153], ["Al", 0.0, 0.0, 0.2703], ["In", 0.25, 0.25, 0.2703], ["Al", 0.0, 0.5, 0.2703], ["In", 0.25, 0.75, 0.2703], ["Al", 0.5, 0.0, 0.2703], ["In", 0.75, 0.25, 0.2703], ["Al", 0.5, 0.5, 0.2703], ["In", 0.75, 0.75, 0.2703], ["As", 0.1142, 0.375, 0.2252], ["As", 0.3858, 0.125, 0.2252], ["As", 0.1142, 0.875, 0.2252], ["As", 0.3858, 0.625, 0.2252], ["As", 0.6142, 0.375, 0.2252], ["As", 0.8858, 0.125, 0.2252], ["As", 0.6142, 0.875, 0.2252], ["As", 0.8858, 0.625, 0.2252], ["Al", 0.0, 0.25, 0.1802], ["In", 0.25, 0.0, 0.1802], ["Al", 0.0, 0.75, 0.1802], ["In", 0.25, 0.5, 0.1802], ["Al", 0.5, 0.25, 0.1802], ["In", 0.75, 0.0, 0.1802], ["Al", 0.5, 0.75, 0.1802], ["In", 0.75, 0.5, 0.1802], ["As", 0.1142, 0.125, 0.1351], ["As", 0.3858, 0.375, 0.1351], ["As", 0.1142, 0.625, 0.1351], ["As", 0.3858, 0.875, 0.1351], ["As", 0.6142, 0.125, 0.1351], ["As", 0.8858, 0.375, 0.1351], ["As", 0.6142, 0.625, 0.1351], ["As", 0.8858, 0.875, 0.1351], ["Al", 0.0044, 0.995, 0.0887], ["In", 0.2484, 0.2485, 0.0916], ["Al", 0.9967, 0.5059, 0.0882], ["In", 0.2363, 0.761, 0.0903], ["Al", 0.501, 0.9995, 0.0917], ["In", 0.7492, 0.2539, 0.09], ["Al", 0.5057, 0.5007, 0.0907], ["In", 0.7584, 0.742, 0.087], ["As", 0.1053, 0.368, 0.0467], ["As", 0.3925, 0.1299, 0.0482], ["As", 0.0976, 0.8634, 0.0375], ["As", 0.3889, 0.6384, 0.0517], ["As", 0.6246, 0.3875, 0.0434], ["As", 0.8998, 0.1359, 0.0463], ["As", 0.6073, 0.8694, 0.045], ["As", 0.9025, 0.634, 0.0361], ["Al", 0.9904, 0.2639, 0.9922], ["In", 0.2626, 0.9849, 0.0117], ["Al", 0.0016, 0.7256, 0.9645], ["In", 0.2673, 0.4878, 0.0186], ["Al", 0.4957, 0.2676, 0.0037], ["In", 0.7444, 0.0167, 0.0149], ["Al", 0.4747, 0.7585, 0.9984], ["In", 0.7863, 0.4798, 0.9953], ["O", 0.9848, 0.5852, 0.94], ["O", 0.0125, 0.9248, 0.7536], ["Al", 0.0292, 0.0409, 0.7176], ["O", 0.3958, 0.3695, 0.9867], ["Al", 0.0243, 0.0796, 0.8554], ["Al", 0.8151, 0.0844, 0.5693], ["O", 0.7028, 0.4979, 0.7273], ["O", 0.7876, 0.3481, 0.8023], ["Al", 0.0647, 0.0938, 0.5298], ["O", 0.9191, 0.4444, 0.7417], ["Al", 0.9384, 0.7939, 0.7585], ["O", 0.0939, 0.3901, 0.6177], ["O", 0.5466, 0.64, 0.8778], ["Al", 0.8195, 0.8889, 0.6854], ["O", 0.2344, 0.8934, 0.6183], ["O", 0.6097, 0.127, 0.6252], ["O", 0.4163, 0.2643, 0.6363], ["Al", 0.651, 0.9852, 0.616], ["Al", 0.1269, 0.5585, 0.9226], ["Al", 0.7947, 0.4752, 0.7703], ["Al", 0.0164, 0.7683, 0.5088], ["Al", 0.2009, 0.0183, 0.6435], ["O", 0.0636, 0.0103, 0.6642], ["O", 0.2816, 0.046, 0.9493], ["O", 0.1978, 0.8008, 0.7799], ["Al", 0.3834, 0.9105, 0.8387], ["Al", 0.082, 0.37, 0.5655], ["O", 0.3247, 0.0527, 0.6722], ["Al", 0.4767, 0.7492, 0.732], ["O", 0.1852, 0.6061, 0.6141], ["O", 0.1437, 0.7163, 0.9383], ["O", 0.1266, 0.7656, 0.5481], ["O", 0.7665, 0.9671, 0.8756], ["O", 0.5663, 0.1851, 0.9692], ["Al", 0.0182, 0.5507, 0.7235], ["Al", 0.4691, 0.6082, 0.5722], ["Ga", 0.6318, 0.6626, 0.9257], ["Al", 0.2406, 0.7014, 0.8218], ["Al", 0.9252, 0.5452, 0.5458], ["O", 0.3705, 0.1112, 0.4878], ["O", 0.6374, 0.0732, 0.476], ["Al", 0.8522, 0.2779, 0.5354], ["Al", 0.0586, 0.5282, 0.626], ["Al", 0.4676, 0.4039, 0.6513], ["O", 0.2127, 0.1517, 0.6185], ["O", 0.7522, 0.664, 0.6603], ["Al", 0.3324, 0.396, 0.9402], ["O", 0.6361, 0.158, 0.882], ["O", 0.3639, 0.6526, 0.7471], ["Al", 0.5418, 0.1327, 0.8346], ["Al", 0.2631, 0.4051, 0.711], ["O", 0.6998, 0.8905, 0.6546], ["Al", 0.3008, 0.2002, 0.6588], ["Al", 0.8947, 0.6714, 0.6444], ["O", 0.7502, 0.5626, 0.9345], ["O", 0.9234, 0.8243, 0.6493], ["Al", 0.7629, 0.4782, 0.4931], ["O", 0.2403, 0.3032, 0.8319], ["O", 0.5061, 0.7068, 0.5052], ["O", 0.8996, 0.7011, 0.5325], ["O", 0.9364, 0.3855, 0.5531], ["O", 0.3959, 0.1673, 0.8506], ["O", 0.4598, 0.553, 0.8172], ["Al", 0.6916, 0.2422, 0.7844], ["O", 0.6957, 0.1152, 0.8111], ["Al", 0.5411, 0.6912, 0.8188], ["Al", 0.489, 0.1794, 0.5989], ["O", 0.2459, 0.2667, 0.6994], ["O", 0.5842, 0.7046, 0.7649], ["O", 0.9954, 0.9073, 0.4924], ["Al", 0.0214, 0.3346, 0.7499], ["O", 0.2271, 0.5514, 0.8051], ["O", 0.1246, 0.4838, 0.8775], ["Al", 0.4504, 0.2733, 0.7502], ["O", 0.5287, 0.8923, 0.616], ["O", 0.9395, 0.5933, 0.6005], ["O", 0.6924, 0.9965, 0.5606], ["O", 0.1531, 0.1252, 0.8794], ["Al", 0.642, 0.9509, 0.5117], ["Al", 0.378, 0.7715, 0.5149], ["O", 0.6661, 0.5711, 0.4681], ["O", 0.5632, 0.2876, 0.5745], ["O", 0.3293, 0.3089, 0.5544], ["O", 0.9094, 0.5089, 0.4874], ["O", 0.3788, 0.8685, 0.7287], ["Al", 0.4222, 0.5642, 0.8706], ["O", 0.0959, 0.5189, 0.5453], ["O", 0.3959, 0.0936, 0.5729], ["O", 0.2325, 0.498, 0.9535], ["O", 0.4928, 0.9447, 0.5057], ["O", 0.3524, 0.3971, 0.7563], ["O", 0.4015, 0.4266, 0.8911], ["O", 0.1245, 0.44, 0.7291], ["O", 0.119, 0.2312, 0.5478], ["Al", 0.151, 0.4288, 0.8302], ["Al", 0.9838, 0.8048, 0.8567], ["O", 0.2298, 0.7091, 0.686], ["Al", 0.9033, 0.3336, 0.839], ["Al", 0.6152, 0.0968, 0.9322], ["Ga", 0.6932, 0.6619, 0.7174], ["O", 0.7755, 0.227, 0.5772], ["Al", 0.3652, 0.0085, 0.5281], ["O", 0.7822, 0.2628, 0.6615], ["Al", 0.258, 0.1831, 0.5668], ["Al", 0.7942, 0.7114, 0.8286], ["O", 0.6116, 0.6881, 0.5834], ["O", 0.3407, 0.4868, 0.6736], ["O", 0.0795, 0.6705, 0.4716], ["O", 0.3819, 0.8613, 0.978], ["Al", 0.8743, 0.5569, 0.9033], ["Ga", 0.6226, 0.8944, 0.8731], ["O", 0.6831, 0.8095, 0.9182], ["Al", 0.4552, 0.3833, 0.5593], ["O", 0.7318, 0.2394, 0.7338], ["O", 0.8855, 0.3507, 0.9753], ["Al", 0.3369, 0.0221, 0.7251], ["O", 0.8835, 0.6901, 0.8734], ["O", 0.9011, 0.1796, 0.8546], ["O", 0.1875, 0.0197, 0.7346], ["O", 0.4961, 0.495, 0.5265], ["O", 0.2804, 0.9929, 0.8142], ["Al", 0.3877, 0.9489, 0.9343], ["O", 0.8105, 0.7902, 0.7271], ["O", 0.4046, 0.6938, 0.6206], ["O", 0.6207, 0.3921, 0.6432], ["O", 0.2909, 0.8431, 0.4818], ["O", 0.516, 0.339, 0.707], ["Al", 0.3464, 0.2965, 0.87], ["O", 0.9946, 0.5821, 0.6721], ["O", 0.8671, 0.028, 0.7016], ["O", 0.6601, 0.7788, 0.8348], ["O", 0.5299, 0.6602, 0.9661], ["O", 0.3264, 0.8802, 0.8905], ["Al", 0.8008, 0.9031, 0.9257], ["Al", 0.1931, 0.1551, 0.9307], ["Al", 0.2282, 0.7667, 0.8983], ["O", 0.0299, 0.3549, 0.8059], ["O", 0.9811, 0.2004, 0.7262], ["O", 0.5448, 0.2591, 0.7946], ["O", 0.7624, 0.539, 0.5429], ["Al", 0.684, 0.2708, 0.6167], ["O", 0.5254, 0.9815, 0.9189], ["Al", 0.3603, 0.5308, 0.7787], ["Ga", 0.6192, 0.7526, 0.6373], ["Al", 0.2608, 0.7615, 0.7329], ["O", 0.3314, 0.6476, 0.5456], ["O", 0.7792, 0.5953, 0.7982], ["Al", 0.9705, 0.9544, 0.6244], ["O", 0.5186, 0.9765, 0.8383], ["O", 0.2121, 0.0368, 0.541], ["O", 0.0152, 0.6723, 0.7505], ["O", 0.9027, 0.8025, 0.8104], ["O", 0.9126, 0.1325, 0.5311], ["Ga", 0.6735, 0.359, 0.6959], ["O", 0.1314, 0.7642, 0.8551], ["Al", 0.2962, 0.6226, 0.6502], ["O", 0.7657, 0.3268, 0.4953], ["O", 0.9128, 0.8321, 0.9481], ["Ga", 0.7325, 0.6949, 0.5416], ["O", 0.5574, 0.7146, 0.6886], ["O", 0.3426, 0.8709, 0.5553], ["Ga", 0.385, 0.847, 0.6097], ["Al", 0.1887, 0.6296, 0.5602], ["O", 0.8437, 0.0252, 0.616], ["O", 0.0971, 0.1047, 0.4749], ["O", 0.7127, 0.8173, 0.5052], ["O", 0.743, 0.0266, 0.9508], ["Al", 0.1789, 0.8997, 0.5657], ["Al", 0.2365, 0.1343, 0.8318], ["Al", 0.1505, 0.9546, 0.7821], ["O", 0.4077, 0.132, 0.7485], ["O", 0.0846, 0.1905, 0.9626], ["Al", 0.8384, 0.1785, 0.7012], ["O", 0.8845, 0.4368, 0.8741], ["O", 0.4479, 0.4811, 0.6021], ["O", 0.9902, 0.9454, 0.8714], ["O", 0.2994, 0.649, 0.8765], ["O", 0.3997, 0.7707, 0.8201], ["Al", 0.7656, 0.1072, 0.8582], ["O", 0.0464, 0.9724, 0.5786], ["O", 0.0976, 0.0862, 0.8077], ["O", 0.2871, 0.2685, 0.9187]]}, "definitions": "The barrier for holes is the channel's valence edge less the insulator's, and that for electrons is the insulator's conduction edge less the channel's. By our own rule, the glass's valence edge passes over one filled level for every 20 anions, which in oxides usually puts it 0.2 to 0.7 eV under the highest, and with nitrogen can put it further. Its conduction edge passes over up to as many empty levels that are spread over fewer than ten atoms.", "run_times": ["r²SCAN and HSE06 on the channel's crystal in our DFT code (8 atoms): 322 s on 16 vCPUs (Intel Xeon).", "melt, quench and vibrations of the glass with PET-MAD, 6 runs (125 atoms): 2,882 to 3,469 s each on 4 vCPUs (AMD EPYC).", "r²SCAN relaxation of the glass in our DFT code, 6 runs (125 atoms): 82 to 259 s each on 16 vCPUs (AMD EPYC).", "levels of the glass in our DFT code, once with HSE06 and twice with dielectric-dependent PBE0, 6 runs (125 atoms): 186 to 327 s each on 16 vCPUs (AMD EPYC).", "melt and quench of the insulator on the channel with PET-MAD, 10 runs (270 atoms): 1,144 to 2,047 s each on 16 vCPUs (AMD EPYC).", "r²SCAN relaxation of the stack in our DFT code, 10 runs (270 atoms): 190 to 489 s each on 16 vCPUs (AMD EPYC, Intel Xeon)."]}